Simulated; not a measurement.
{"formula": "ScPd4CuGa2", "space_group": "P4/mmm", "property": "electric field gradients and quadrupole couplings", "method": {"name": "r²SCAN", "program": "our DFT code", "known_error": "In our tests on 74 crystals, 83 quadrupole couplings of various elements lay typically 10% from the measured ones, and within 25% four times in five, though small ones can be far off."}, "notes": ["The gradients are for atoms at rest. Vzz is the tensor's principal value of largest size. A coupling is the size of eQVzz/h, for the isotope's tabulated quadrupole moment Q (Stone, IAEA, INDC(NDS)-0833, 2021). A site's number counts its element's sites in the structure's order.", "The gradient at Pd is what is left of large parts that cancel. In our repeats of gradients over 0.3 × 10²¹ V/m² that passed our other checks, our DFT code's and VASP's sizes differed by over a quarter at 3 of 36 sites of Pd and 12 of 55 of Pt."], "caution": "Some of these results are doubtful; see the notes after them.", "values": {"sites": {"Sc": {"Vzz_1e21_V_per_m2": 0.29, "asymmetry": 0.0, "isotope": "45Sc", "quadrupole_coupling_size_MHz": 1.57, "highest_NQR_line_MHz": 0.336}, "Pd": {"Vzz_1e21_V_per_m2": -5.3, "asymmetry": 0.85, "isotope": "105Pd", "quadrupole_coupling_size_MHz": 84.6, "highest_NQR_line_MHz": 22.9}, "Cu": {"Vzz_1e21_V_per_m2": 0.61, "asymmetry": 0.0, "Vzz_axis": "along c", "isotope": "63Cu", "quadrupole_coupling_size_MHz": 3.27, "highest_NQR_line_MHz": 1.63}, "Ga1": {"Vzz_1e21_V_per_m2": -0.91, "asymmetry": 0.0, "isotope": "69Ga", "quadrupole_coupling_size_MHz": 3.74, "highest_NQR_line_MHz": 1.87}, "Ga2": {"Vzz_1e21_V_per_m2": 2.57, "asymmetry": 0.0, "isotope": "69Ga", "quadrupole_coupling_size_MHz": 10.6, "highest_NQR_line_MHz": 5.31}}}, "structure": {"cell": {"a": 4.382, "c": 6.163}, "sites": [["Sc", "1a", 0, 0, 0], ["Pd", "4i", 0, 0.5, 0.2605], ["Cu", "1d", 0.5, 0.5, 0.5], ["Ga", "1b", 0, 0, 0.5], ["Ga", "1c", 0.5, 0.5, 0]], "relaxed_in": "r²SCAN", "starting_structure": "a calculated one from the Open Quantum Materials Database"}, "ground_state": {"method": "r²SCAN", "program": "our DFT code", "energy_above_hull_meV_per_atom": 44, "magnetic_order": "none"}, "notes_on_the_results": {"notes": ["By Löwdin's projections, Cu's d orbitals hold 9.77 electrons, and dxy + dx²−y² − (dxz + dyz)/2 − dz² is +0.01, with z along the axis of Vzz. These counts move charge from anions to cations, so they compare only between sites with like neighbours, and to about 0.03 electron. A positive imbalance makes Vzz more positive, but uneven p orbitals, which aren't counted, often outweigh it.", "At Sc, Pd, Ga1 and Ga2, a coarser mesh of k-points may change the gradient by up to a quarter, or by 0.04 × 10²¹ V/m² where it is small.", "Where the asymmetry is near 1, Vzz's sign and axis say little."]}, "run_times": {"this_property": ["Our DFT code, r²SCAN single point with electric field gradients (8 atoms, 3,380 k-points): 16 s on 16 vCPUs (AMD EPYC).", "Our DFT code, r²SCAN single point with electric field gradients (8 atoms, 1,694 k-points): 39 s on 4 vCPUs (AMD EPYC).", "Our DFT code, r²SCAN single point (8 atoms, 720 k-points): 25 s on 4 vCPUs (AMD EPYC).", "Together these used 8.5 vCPU-minutes."]}}